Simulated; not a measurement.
{"compound": "Ho(C5H5)3", "formula": "C15H15Ho", "g_per_mol": 360.2, "ligands_with_charges_guessed_from_their_bond_lengths": {"C5H5": "c1cc[cH-]c1, bound by 5 C"}, "crystal": "The start is a measured structure (at 130 K, Baisch et al., 2006, doi:10.1021/om060226w; COD 4075336). As it's used here, it's in P2_1/c and is made of molecules that are joined by long bonds, with 8 C15H15Ho in a primitive cell.", "method": "Plane-wave PAW DFT in VASP 6.6.1, at 520 eV, without spin–orbit coupling. rev-vdW-DF2 relaxed the crystal, with its cell and in its starting symmetry unless a mode at Γ proved clearly unstable, and the free molecule. r²SCAN-D4, r²SCAN+rVV10 and, in all but the dearest crystals, PBE0-D4 are single points on those structures. The compound is taken to stay this crystal and to evaporate whole: melting, other crystal forms, the loss of a ligand and decomposition weren't calculated, so a value doesn't show that it can be sublimed. Each molecule is in a cube that keeps it over 9 Å from its images, with a dipole correction. The crystal's k-mesh is 2×2×1 for its energies, in a primitive cell of 8.3×14.1×19.2 Å, and repeats over at least 10.5 Å for its relaxation. PBE0's exact exchange is cut off at 7 Å in both phases. No larger or smaller molecule was tried in the vapour. Its vibrations weren't calculated, so it has no vapour pressure, and the crystal's stability is untested.", "known_errors": ["In a check against measurements, rev-vdW-DF2 met our marks for enthalpies and temperatures, but missed our mark for changes between like compounds. They're mostly halides, carbonyls, cyclopentadienyls and β-diketonates, with no amide or alkoxide. Some vibrations, single points and gases' shapes were redone after its first scores.", "On 69 measured crystals the enthalpy's mean error was 13% in rev-vdW-DF2, 13% in r²SCAN-D4, 19% in r²SCAN+rVV10 and 11% in PBE0-D4, with biases of +8%, +3%, +17% and +3%. Part of that is the measurements', as two of one compound differ by 13% on average, in the 39 that have several. In rev-vdW-DF2 the change between 92 like pairs was off by 14 kJ/mol (81% of its mean size), with the right sign in 40 of the 53 changes of 10 kJ/mol or more.", "On 29, the kelvins at which a measured pressure is reached were off by 8%, 12%, 8% and 12%, in that order of methods, and the pressures by a mean 1.0, 1.6, 1.0 and 1.7 powers of ten. For the 16 metal-organics, hypothetical packings included, log10 of the calculated pressure over the measured one averaged +1.2, +1.9, +0.1 and +2.4, and 9 M(acac)3's entropies of sublimation were 12 to 20% too high, which r²SCAN+rVV10's high enthalpies offset.", "Hypothetical packings were off by 24% in 25 enthalpies and 15% in 6 temperatures, in rev-vdW-DF2. The worst temperature, ZrBr4's, was off by -44%.", "A second DFT program, our DFT code, repeated 44 early crystals' static energies on the same structures. It differed by a mean 1.5% in r²SCAN+rVV10, but was always lower in rev-vdW-DF2: by 4 to 7% for compounds with carbon, and by up to 18% for halides.", "In small crystals, 680 eV (six tested) or finer grids (five) moved the static energies by 0.6% at most. Another 3 Å on the least vacuum and the mesh's least repeat (eleven) moved them by up to 0.3%, or 2% in SbI3. A larger cell for the vibrations moved six crystals' entropies by up to 1.6%, and their lowest optical modes by up to 7%, but in 39 whose first cell had forces of over 0.04 eV/Å it moved the entropy by up to 6%, and in 17 of those a low mode by 10 to 58%. ", "For a random 30 early molecules of over 35 atoms, a longer search of the gas's shapes, from another seed, gained at most 0.6 kJ/mol (0.3% of the static energy). "], "spin": {"net_unpaired_electrons": "0", "about": "No other spin of the crystal's own molecule was calculated. The 4f shell of Ho is held in the core, and isn't counted."}, "sublimation": [{"change": "Ho(C5H5)3, crystal → Ho(C5H5)3, gas", "static_energy_kJ_per_mol": {"rev-vdW-DF2": 132.9, "r²SCAN-D4": 115.7, "r²SCAN+rVV10": 137.5, "PBE0-D4": 110.1, "range": "27.4 kJ/mol, 22% of their mean size"}, "enthalpy_at_298_K_kJ_per_mol_guessed_as_2RT_less": {"rev-vdW-DF2": 128.0, "r²SCAN-D4": 110.8, "r²SCAN+rVV10": 132.6, "PBE0-D4": 105.2, "range": "27.4 kJ/mol, 23% of their mean size"}}], "parts_of_the_first_static_energy_kJ_per_mol": {"parting_the_rigid_molecules_in_rev-vdW-DF2": 160.0, "their_relaxing_in_the_gas_in_rev-vdW-DF2": -27.1, "the_D4_term_of_r²SCAN-D4": 64.7, "the_D4_term_of_PBE0-D4": 112.1}, "in_rev-vdW-DF2": {"mean_bonds_Å": {"measured": {"Ho–C": 2.704}, "relaxed_crystal": {"Ho–C": 2.704}, "gas": {"Ho–C": 2.668}}, "crystal": {"density_g_per_cm3": 2.133, "short_contacts_between_molecules_Å": {"C···H": 2.43, "H···H": 2.05, "C···C": 3.22, "Ho···C": 2.9}, "space_group": "P2_1/c", "hall_symbol": "-P 2ybc", "cell_Å_and_degrees": [8.333, 14.051, 19.161, 90.0, 90.01, 90.0], "fractional_sites": "Ho 0.5640 0.7605 0.3640; Ho 0.9280 0.7710 0.1157; C 0.7536 0.7675 0.2465; C 0.8624 0.7773 0.3036; C 0.6876 0.6734 0.2496; C 0.8660 0.6896 0.3398; C 0.7600 0.6255 0.3061; C 0.3575 0.9049 0.3528; C 0.4368 0.9196 0.4172; C 0.4703 0.9189 0.2981; C 0.5988 0.9454 0.4022; C 0.6181 0.9464 0.3291; C 0.2796 0.6778 0.3403; C 0.2700 0.7098 0.4106; C 0.3938 0.6028 0.3377; C 0.3824 0.6579 0.4503; C 0.4594 0.5913 0.4053; C 0.9720 0.9394 0.1803; C 0.1150 0.8848 0.1888; C 0.9593 0.9656 0.1095; C 0.1903 0.8784 0.1229; C 0.0917 0.9256 0.0732; C 0.0349 0.6093 0.0587; C 0.1748 0.6607 0.0787; C 0.9523 0.5823 0.1204; C 0.1802 0.6631 0.1527; C 0.0422 0.6165 0.1785; C 0.6011 0.7599 0.0923; C 0.6576 0.8506 0.0701; C 0.6563 0.6903 0.0452; C 0.7507 0.8371 0.0093; C 0.7491 0.7375 0.9931; H 0.7089 0.8259 0.2143; H 0.9295 0.8413 0.3172; H 0.6028 0.6419 0.2129; H 0.9438 0.6721 0.3836; H 0.7412 0.5515 0.3206; H 0.2320 0.8857 0.3461; H 0.3838 0.9132 0.4689; H 0.4443 0.9143 0.2423; H 0.6911 0.9646 0.4400; H 0.7281 0.9656 0.3021; H 0.2053 0.7024 0.2972; H 0.1922 0.7660 0.4301; H 0.4261 0.5626 0.2912; H 0.4077 0.6670 0.5056; H 0.5529 0.5413 0.4207; H 0.8896 0.9606 0.2215; H 0.1599 0.8553 0.2375; H 0.8623 0.0078 0.0873; H 0.3027 0.8423 0.1115; H 0.1170 0.9313 0.0175; H 0.9991 0.5925 0.0054; H 0.2653 0.6901 0.0438; H 0.8396 0.5434 0.1233; H 0.2734 0.6964 0.1841; H 0.0089 0.6079 0.2331; H 0.5232 0.7467 0.1369; H 0.6296 0.9187 0.0942; H 0.6349 0.6140 0.0493; H 0.8094 0.8927 0.9791; H 0.8233 0.7024 0.9538"}, "gas": {"Ho(C5H5)3": {"search": "The learned potential OrbMol-v2 relaxed 16 shaken starts, with any groups turned, and no other isomer tried. DFT relaxed the shape that it has in the crystal's start, and the potential's lowest. They ended within 0.3 kJ/mol. One ring was then turned halfway to its next atom and it was relaxed again, which gained under 0.3 kJ/mol, if anything.", "ligand_atoms_at_bonding_distance": "Ho has 15 C", "dipole_D": 0.03, "structure_Å": "Ho 0.000 0.000 0.000; C 1.523 -1.104 1.862; C 1.411 0.262 2.249; C 0.251 -1.704 2.010; C 0.078 0.490 2.666; C -0.650 -0.710 2.489; C -0.371 -2.254 -1.379; C -0.495 -1.186 -2.314; C 0.985 -2.329 -0.980; C 0.777 -0.586 -2.462; C 1.690 -1.281 -1.619; C -1.664 1.990 0.526; C -2.071 1.506 -0.750; C -0.392 2.590 0.378; C -1.063 1.838 -1.686; C -0.010 2.478 -0.990; H 2.432 -1.597 1.524; H 2.224 0.988 2.274; H 0.001 -2.743 1.806; H -0.324 1.432 3.028; H -1.701 -0.863 2.730; H -1.168 -2.929 -1.070; H -1.408 -0.895 -2.829; H 1.404 -3.046 -0.279; H 1.022 0.252 -3.111; H 2.757 -1.078 -1.526; H -2.239 1.918 1.446; H -3.018 1.015 -0.976; H 0.192 3.065 1.164; H -1.080 1.613 -2.749; H 0.907 2.867 -1.431"}}}, "run_times": ["r²SCAN single point on a molecule, to choose its spin, in VASP (31 atoms): 57 s on 16 vCPUs (AMD EPYC).", "rev-vdW-DF2 relaxation of a crystal and its cell in VASP (248 atoms): 3,974 s on 32 vCPUs (AMD EPYC).", "single points on a crystal, up to r²SCAN+rVV10, in VASP (248 atoms): 963 s on 32 vCPUs (AMD EPYC).", "single points on a crystal, up to PBE0, in VASP (248 atoms): 4,990 s on 32 vCPUs (AMD EPYC).", "rev-vdW-DF2 single point on a molecule in its crystal's shape, in VASP, 2 runs (31 atoms): 68 to 79 s each on 16 vCPUs (AMD EPYC).", "a search of a molecule's shapes, with the learned potential OrbMol-v2 (31 atoms): 122 s on 8 vCPUs (AMD EPYC).", "rev-vdW-DF2 relaxation of a molecule in VASP, 3 runs (31 atoms): 675 to 1,701 s each on 16 vCPUs (AMD EPYC, Intel Xeon).", "single points on a molecule, up to r²SCAN+rVV10, in VASP (31 atoms): 247 s on 16 vCPUs (AMD EPYC).", "single points on a molecule, up to PBE0, in VASP (31 atoms): 243 s on 16 vCPUs (AMD EPYC)."]}